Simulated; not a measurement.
{"formula": "CdSb2F8", "space_group": "C2/m", "property": "one free layer's structure and bands, and the energy to peel it off the crystal", "method": {"name": "r²SCAN+rVV10, with HSE06 for the gap that is marked so", "program": "dft", "known_error": "In our tests its exfoliation energies lay within the wide scatter of measurements for three crystals and 35% under the one measurement for a fourth, the gaps of 11 monolayers were on average a fifth narrower than tunnelling spectra give on a substrate (which itself narrows them), and the ionisation energies of three dichalcogenides were within 0.15 eV of the usual values on a substrate, so that with the narrow gaps their affinities came out 0.4 to 0.6 eV too large, while wide-gap BN's ionisation energy was 1.5 eV too small. Those tests were all without HSE06."}, "notes": ["Energies are for each Å² that the layer has in the crystal.", "Here k is in the reciprocal vectors of the layer's cell.", "The layer's other figures leave out spin–orbit coupling.", "The shortest contact between the crystal's layers is F–F.", "The layer was relaxed with about 14 Å of vacuum between its images, keeping its symmetry, and wasn't tested for distortions or unstable vibrations. Its cell is converged to about 0.3% by its stress, with any steps made between relaxations in fixed cells.", "The space group and the ground state are the bulk crystal's, as are the sizes of the errors in the later notes, though their warnings about the method hold for the layer too.", "The remaining notes are on the crystal's structure and ground state.", "The gap of a halide in r²SCAN+rVV10 is typically 25 to 35% too narrow, by our tests."], "caution": "Some of these results are doubtful; see the notes after them.", "values": {"exfoliation_energy_meV_per_Å2": 23.5, "exfoliation_energy_meV_per_atom": 73, "exfoliation_energy_without_relaxing_the_layer_meV_per_Å2": 30.1, "layer_band_gap_eV": 5.0, "layer_gap_is_direct": true, "layer_valence_top_at": "k = (0.5, 0)", "layer_conduction_bottom_at": "k = (0.5, 0)", "layer_band_gap_hse06_eV": 5.87, "layer_band_gap_with_spin_orbit_eV": 4.97, "layer_ionisation_energy_eV": 7.03, "layer_electron_affinity_eV": 2.04, "layer_magnetic_order": "none", "layer_thickness_between_outermost_nuclei_Å": 3.36, "layer_strain_when_freed_percent": {"least": -10.0, "greatest": 1.6}, "layer_spacing_in_the_crystal_Å": 4.91, "shortest_contact_between_layers_Å": 2.81}, "structure": {"free_layer": {"layer_group_in_its_standard_setting": "c2/m11", "cell": {"a": 5.622, "b": 5.622, "gamma": 99.96}, "columns": ["element", "x", "y", "height_Å"], "atoms": [["Cd", 0.0, 0.0, 0.0], ["Sb", 0.5897, 0.4103, -1.619], ["Sb", 0.4103, 0.5897, 1.619], ["F", 0.82, 0.18, -1.682], ["F", 0.3276, 0.1167, -1.215], ["F", 0.8833, 0.6724, -1.215], ["F", 0.3655, 0.6345, -0.348], ["F", 0.6345, 0.3655, 0.348], ["F", 0.1167, 0.3276, 1.215], ["F", 0.6724, 0.8833, 1.215], ["F", 0.18, 0.82, 1.682]], "relaxed_in": "r²SCAN+rVV10"}, "bulk_crystal": {"cell": {"a": 9.566, "b": 7.117, "c": 5.14, "beta": 107.09}, "sites": [["Cd", "2a", 0, 0, 0], ["Sb", "4i", 0.3381, 0, 0.6808], ["F", "4i", 0.1358, 0, 0.7032], ["F", "4i", 0.3892, 0, 0.0824], ["F", "8j", 0.1569, 0.2077, 0.2398]], "relaxed_in": "r²SCAN+rVV10", "starting_structure": "a calculated one from the Alexandria database"}}, "ground_state": {"method": "r²SCAN+rVV10", "program": "dft", "energy_above_hull_meV_per_atom": 24, "magnetic_order": "none"}, "notes_on_the_results": {"notes": ["Where the edges lie is less sure than the gap, since other valleys may come close.", "In HSE06, by the DFT code, at the same positions and without spin–orbit coupling, the layer's gap is 5.87 eV, direct or nearly so. The crystal's gap in HSE06 is 5.44 eV.", "In the DFT code's r²SCAN+rVV10, the layer's gap is 4.97 eV with spin–orbit coupling and 5.00 eV without."]}, "run_times": {"this_property": ["r²SCAN+rVV10 single point, 9 runs (11 atoms): from 7 s (16 k-points, cell with vacuum) to 15 s (96 k-points) on 4 vCPUs (AMD EPYC), summing to 1.8 min.", "r²SCAN+rVV10 relaxation in a fixed cell, 9 runs (11 atoms, 16 k-points, cell with vacuum): from 7 s (6 steps) to 14 s (7 steps) on 16 vCPUs, summing to 79 s.", "r²SCAN+rVV10 single point with band energies, 6 runs (11 atoms, 16 k-points, cell with vacuum): from 8 s (bands at 34 k-points) to 13 s (bands at 52 k-points) on 16 vCPUs, summing to 58 s.", "HSE06 single point with band energies (11 atoms, 15 k-points, bands at 2 k-points): 11 s on 16 vCPUs (AMD EPYC).", "HSE06 single point with band energies (11 atoms, 36 k-points, bands at 3 k-points): 12 s on 16 vCPUs (AMD EPYC).", "r²SCAN+rVV10+SOC single point with band energies (11 atoms, 15 k-points, bands at 10 k-points): 21 s on 16 vCPUs (Intel Xeon).", "Together these used 55 vCPU-minutes."]}}